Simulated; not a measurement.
{"formula": "Zr2Zn3In3", "space_group": "Pmmm", "property": "orbital make-up of the electronic states", "method": {"name": "r²SCAN, with Löwdin's projections of the states", "program": "our DFT code", "known_error": "In our tests on 61 crystals, our DFT code and VASP agreed within 0.05 eV on a centre and 1 point on a share nine times in ten, but another choice of orbitals often changes a share by 10 to 60% of itself, and typically moves a centre by 0.1 eV, or by 0.3 for an early metal's d and 0.7 for a metal's p."}, "notes": ["Our DFT code projects the states on free atoms' orbitals, made orthogonal by Löwdin's method, and our own script averages over energy, so counts and shares are approximate.", "A shell's centre is the mean energy of the middle 80% of its filled states, over all its element's atoms, and its marks are the means around their 10% and 90% points. Its count includes its share of the bonds, so a formally empty shell has one too.", "In our tests against measurement (in arXiv:1505.05245 and arXiv:2007.11150), r²SCAN put the d states of Zn and Cd 1.6 to 3.2 eV too high.", "Energies are from the Fermi level, and states are counted down to −17 eV. A shell may have gaps between its marks, so its centre is a mean and needn't be a level. Weight in a distant band can pull a mark far out, and the centre too.", "Densities of states are of both spins, and are converged to about 5%, except beside narrow peaks and in dips. Those at the Fermi level are averaged over about 0.1 eV, so beside a steep edge they take in its tail.", "The rest of the states lies in shells that aren't named, such as most elements' outer s, or in no orbital, as between the atoms. Most metals' empty p shells aren't projected on, so their neighbours' counts and shares take in part of that weight.", "These states are calculated without spin–orbit coupling, which would split In 5p."], "values": {"filled_shells": {"Zr 4d": {"electrons_per_atom": 3.6, "centre_eV": -1.91, "lower_mark_eV": -5.5, "upper_mark_eV": -0.5}, "Zn 3d": {"electrons_per_atom": 9.9, "centre_eV": -7.47, "lower_mark_eV": -7.7, "upper_mark_eV": -7.2}, "In 5s": {"electrons_per_atom": 1.2, "centre_eV": -6.14, "lower_mark_eV": -8.9, "upper_mark_eV": -2.8}, "In 5p": {"electrons_per_atom": 2.5, "centre_eV": -3.38, "lower_mark_eV": -7.5, "upper_mark_eV": -1.0}}, "states_at_the_fermi_level_per_eV_per_atom": 0.27, "mean_states_per_eV_per_atom_in_ranges_from_the_fermi_level": {"−1.5 to 0 eV": 0.5, "−0.3 to 0 eV": 0.29, "0 to 0.3 eV": 0.25, "0 to 1.5 eV": 0.32}, "shares_at_the_fermi_level_percent": {"Zr 4d": 65, "In 5p": 20, "In 5s": 2, "Zn 3d": 1, "the rest": 12}, "states_at_the_fermi_level_per_eV_per_atom_of_its_element": {"Zr 4d": 0.69, "Zn 3d": 0.008, "In 5s": 0.012, "In 5p": 0.14}}, "structure": {"cell": {"a": 4.251, "b": 4.25, "c": 8.422}, "sites": [["Zr", "2q", 0, 0, 0.2448], ["Zn", "1b", 0.5, 0, 0], ["Zn", "1e", 0, 0.5, 0], ["Zn", "1g", 0, 0.5, 0.5], ["In", "1d", 0.5, 0, 0.5], ["In", "2t", 0.5, 0.5, 0.2331]], "relaxed_in": "r²SCAN", "starting_structure": "a guess, made by putting other elements into another crystal's structure, and relaxing or resizing it with learned potentials"}, "ground_state": {"method": "r²SCAN", "program": "our DFT code", "energy_above_hull_meV_per_atom": 0, "magnetic_order": "none"}, "notes_on_the_results": {"notes": ["Within 1.5 eV of the Fermi level the density of states, per eV and atom and averaged over about 0.1 eV, is highest (0.78) at −1.40 eV. It stays above half of that from −2.48 to −0.68 eV, which reaches beyond those 1.5 eV. Within 1.5 eV of the Fermi level it is lowest (0.18) at +0.75 eV."]}, "run_times": {"this_property": ["Our DFT code, r²SCAN single point with density of states (8 atoms, 360 k-points, 2,048-point k-mesh for the density of states): 23 s on 16 vCPUs (AMD EPYC)."]}}